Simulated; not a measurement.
{"formula": "In2Te3", "space_group": "Imm2", "property": "the electronic and static permittivities, Born charges and optical vibrations at Γ", "method": {"name": "the dielectric response, starting from the crystal as relaxed in PBE+D3", "program": "our DFT code", "as_run": ["Our DFT code calculated the response to a field and the vibrations at Γ by perturbation theory in PBE+D3, for the relaxed crystal."], "in_general": "Perturbation theory gives the electronic permittivity and, except in most magnets, the Born charges. Where it can't take the ground state's functional, another stands in. Harmonic vibrations give the ions' part. Against measurements, r²SCAN's electronic permittivity was typically 5% off (HSE06's 2%), at worst 31% high or 66% low, and the top frequency 3%. Across 120 crystals, r²SCAN's static permittivity was typically 4% off below 20, and 21% above. Our DFT code gives the electrons' response and force constants. A repeat uses VASP. Our own scripts take slopes where runs give only forces or Berry phases, impose symmetry and sum rules, find the modes, and apply Gonze and Lee's formulas.", "caveats": ["In our tests r²SCAN's ε∞ was 7% above measurement in GaAs, but 29% in Cu₂O, whose band edge has d states.", "The real crystal is zinc blende with a third of its In sites empty, at random or in a large superstructure. This is a small ordered model of it, in Imm2."]}, "notes": ["Our DFT code calculated the response to a field and the vibrations at Γ by perturbation theory in PBE+D3, for the relaxed crystal."], "caution": "Some of these results are doubtful; see the notes after them.", "values": {"electronic_permittivity": null, "static_permittivity": null, "refractive_index": null, "birefringence": null, "lowest_optical_vibration_at_Γ_in_cm⁻¹": null, "highest_vibration_at_Γ_without_the_longitudinal_shift_in_cm⁻¹": null, "highest_vibration_at_Γ_with_the_longitudinal_shift_in_cm⁻¹": null}, "structure": {"cell": {"a": 4.367, "b": 13.098, "c": 6.161}, "sites": [["In", "4d", 0, 0.1601, 0], ["Te", "2a", 0, 0, 0.2897], ["Te", "4d", 0, 0.3551, 0.2007]], "relaxed_in": "PBE+D3", "starting_structure": "a calculated one from the Materials Project"}, "notes_on_the_results": {"notes": ["This tool's values are printed only as calculated, and are too unsure to count as results. In PBE+D3 the least direct gap is only 0.18 eV, which is under the limit that we set for relying on the response to a field.", "Electronic permittivity ε∞, with the ions held: 14.20 along a, 12.00 along b and 12.67 along c, with a mean of 12.96. Well below the gap and above the vibrations, the mean gives a refractive index of 3.599, and the birefringence is 0.303. In PBE+D3, whose gaps are usually too narrow, the least direct gap is only 0.18 eV, so the index and the figures that follow from it may be too large. In our tests r²SCAN's ε∞ was 7% above measurement in GaAs, but 29% in Cu₂O, whose band edge has d states.", "Born charges in e, as means over directions: In +2.85, Te1 −1.76 (principal values −2.67, −2.19 and −0.40), Te2 −1.97 (principal values −2.65, −2.65 and −0.61). For a shift and a field along c they are +2.85, −2.19 and −1.75.", "Static permittivity, with the ions free and the cell held: 19.4 along a, 14.6 along b and 15.5 along c, with a mean of 16.5. Of the 3.55 that the ions add to the mean, 1.28 comes from the vibration at 135 cm⁻¹ (kinetic energy 51% In and 49% Te), 0.71 from that at 158 cm⁻¹ (51% In and 49% Te) and 0.46 from that at 26 cm⁻¹ (88% Te and 12% In). The polar vibrations' mean frequency, weighted by what each adds and taken over inverse squares, is 66 cm⁻¹.", "Optical vibrations at Γ, without the longitudinal shift, in cm⁻¹: 26*, 44, 59*, 70*, 99*, 124*, 135*, 136, 158*, 160*, 175*, 180*. Those marked * are infrared-active. The lowest one's kinetic energy is 88% Te and 12% In, and the highest one's 60% In and 40% Te. With the field that a long polar wave brings, the highest frequency in any direction is 188 cm⁻¹."], "on_the_method": {"caveats": ["This tool's values are printed only as calculated, and are too unsure to count as results.", "In PBE+D3, whose gaps are usually too narrow, the least direct gap is only 0.18 eV, so the index and the figures that follow from it may be too large."]}}, "run_times": {"this_calculation": ["Our DFT code, PBE+D3 DFPT Γ-point phonons, permittivity and Born charges with their ground state (5 atoms, 240 k-points, 2,560-point non-uniform k-mesh for the field's response in a reduced basis): 3.0 min on 16 vCPUs (Intel Xeon)."]}}